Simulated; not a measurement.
{"formula": "Hf2GaN", "space_group": "P6_3/mmc", "property": "electron–phonon coupling and superconductivity", "method": {"name": "Harmonic phonons and their coupling to the electrons by linear response in PBEsol, with spin–orbit coupling, and then the isotropic Eliashberg equations, with an assumed μ* of 0.13, the conventional value (arXiv:cond-mat/9604124), which we take at the phonons' root mean square energy", "program": "dft", "known_error": "In our tests on 11 heavy superconductors it gave 0.4 to 3.4 times the measured transition temperatures, and typically 0.8 times."}, "notes": ["The mesh of phonons stands for a supercell 13 Å wide. The electrons' smearing of 0.4 eV, with which the phonons were calculated, can hide a weak charge-density wave. For the sums over the Fermi surface, the phonons and their coupling were interpolated onto a much denser mesh.", "A transition temperature of zero means that none was found down to 0.1 K.", "Our own script gets the gap at 0 K, which is Δ and not 2Δ, from the isotropic transition by Mitrović's fit, the coherence length from that gap, and the penetration depth from λ and the plasma energy, as means over directions for a crystal without defects.", "It's in PBEsol since we don't run r²SCAN's linear response with spin–orbit coupling."], "caution": "Some of these results are doubtful; see the notes after them.", "structure": {"cell": {"a": 3.205, "c": 13.829}, "sites": [["Hf", "4f", "1/3", "2/3", 0.5914], ["Ga", "2c", "1/3", "2/3", 0.25], ["N", "2a", 0, 0, 0]], "relaxed_in": "r²SCAN", "starting_structure": "a calculated one, made by putting other elements into a structure from the Materials Project or the Crystallography Open Database and relaxing it with the learned potential PET-OMat"}, "values": {"electron_phonon_coupling_lambda": 0.35, "lambda_by_the_element_that_moves": {"Hf": 0.18, "Ga": 0.12, "N": 0.04}, "three_lowest_branches_share_of_lambda_percent": 28, "most_strongly_coupled_share_of_the_zone_that_gives_half_of_lambda_percent": 40, "superconducting_temperature_K": 0.11, "superconducting_temperature_at_other_mu_star_K": {"0.10": 0.34, "0.16": 0}, "superconducting_temperature_anisotropic_K": 0.21, "superconducting_temperature_by_mcmillans_formula_K": 0.12, "superconducting_temperature_by_allen_and_dynes_formula_K": 0.12, "superconducting_gap_meV": 0.017, "london_penetration_depth_nm": 58, "coherence_length_nm": 4900, "sommerfeld_coefficient_with_phonon_enhancement_mJ_per_K2_per_mol_of_formula_units": 3.9, "states_of_both_spins_at_fermi_level_per_eV_per_atom": 0.31, "plasma_energy_eV": 4.0, "root_mean_square_fermi_speed_1e6_m_per_s": 0.54, "coupling_weighted_logarithmic_mean_phonon_energy_meV": 18, "coupling_weighted_root_mean_square_phonon_energy_meV": 28, "lambda_times_mean_square_phonon_energy_meV2": 270, "phonon_energy_below_which_half_of_lambda_lies_meV": 16, "highest_phonon_energy_meV": 70}, "ground_state": {"method": "r²SCAN", "program": "dft", "energy_above_hull_meV_per_atom": 46, "magnetic_order": "none"}, "notes_on_the_results": {"notes": ["The values aren't for the structure given, but for the one to which it relaxes again in PBEsol without spin–orbit coupling, where its volume is 1.6% smaller.", "The anisotropic transition temperature is from equations that let the gap vary over the Fermi surface, and follow the density of states away from the Fermi level. At a quarter of that temperature, the middle 90% of the states at the Fermi level have gaps of 0.012 to 0.041 meV, a spread of 114% of their mean. With a transition under 1 K, that spread is unsure, and isn't among the values.", "With an eighth of the points on the mesh for the Fermi surface, λ comes out within 1%, and the transition within 0.1 K. The full mesh's density of states is within 3% of the converged one. The phonons' own mesh wasn't refined. At q = (0, 0, 0.5) and q = (0.5, 0, 0.5) in the reciprocal axes of the cell that is given, where a distortion would double the primitive cell, the phonons are merely interpolated, so an instability there could be missed."]}, "run_times": {"this_property": ["PBEsol single point, 2 runs (8 atoms): 3 s (98 k-points) and 9 s (1,024 k-points) on 4 vCPUs.", "PBEsol relaxation (8 atoms, 432 k-points, 5 steps): 10 s on 4 vCPUs (Intel Xeon 6975P-C).", "PBEsol+SOC DFPT electron–phonon coupling with its ground state, Boltzmann resistivity and Eliashberg equations (8 atoms, 432 k-points, 16-point q-mesh, 8,192-point fine k- and q-mesh): 41 min on 60 vCPUs (AMD EPYC).", "Together these used 41 vCPU-hours."]}}